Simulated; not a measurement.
{"formula": "Sr4GaP", "space_group": "Cmmm", "property": "relaxed structure and formation energy", "method": {"name": "r²SCAN", "program": "dft", "known_error": "On alloys and other crystals with few anions or none in our tests, it missed measured formation enthalpies by 0.05 eV per atom and volumes by 1.5% on average. Its competing phases and elements may have used any of our builds. Put on one zero, their energies agreed within 0.13 meV per atom in nine of ten, but about one magnetic run in fifty ended in another state."}, "notes": ["A learned potential took the relaxation's first steps, and DFT finished it. No distortion of lower symmetry was looked for, except any that an order of spins or orbitals brings, so the crystal may be unstable against one.", "The hull is built from a list of measured and predicted phases of these elements, in the same method. Most of those were relaxed by a learned potential and then loosely by DFT, which in a few left the potential's cell as it was.", "The states at the Fermi level are averaged over about 0.1 eV.", "A label such as Sr1 counts that element's sites, in the structure's order.", "Our list of phases has no other structure of this formula, so none was compared."], "caution": "Some of these results are doubtful; see the notes after them.", "values": {"formation_energy_eV_per_atom": -0.626, "energy_above_hull_meV_per_atom": 78, "cohesive_energy_eV_per_atom": 2.86, "band_gap_eV": 0.0, "states_at_fermi_level_per_eV_per_atom": 0.35, "unenhanced_sommerfeld_coefficient_mJ_per_K2_per_mol_of_atoms": 0.83, "density_g_per_cm3": 2.96, "volume_Å3_per_atom": 42.22, "magnetic_order": "ferromagnetic", "kind_of_order_is_decided_in_this_method": false, "net_moment_μB_per_formula_unit": 0.33, "dimensions_of_bonding": 3, "is_polar": false, "nearest_neighbours_Å": {"Sr–P": 3.03, "Sr–Ga": 3.19}, "neighbours": {"Sr1": "1 P at 3.03 Å and 2 Ga at 3.19 Å", "Sr2": "2 P at 3.06 Å and 1 Ga at 3.23 Å", "Ga": "6 Sr (4 at 3.19 and 2 at 3.23 Å) [octahedron]", "P": "6 Sr (2 at 3.03 and 4 at 3.06 Å) [PSr₆ octahedron, angles 83 to 97°]"}, "lowest_mixture_of_other_formulas": [{"formula": "Sr5P3", "space_group": "P6_3/mcm", "share_of_atoms": 0.444, "formation_energy_eV_per_atom": -1.198, "structure_is_by_analogy": true}, {"formula": "Sr8Ga7", "space_group": "P2_13", "share_of_atoms": 0.357, "formation_energy_eV_per_atom": -0.481, "structure_is_from": "the Materials Project"}, {"formula": "Sr", "share_of_atoms": 0.198}], "energy_above_that_mixture_meV_per_atom": 78}, "structure": {"cell": {"a": 10.51, "b": 10.526, "c": 4.579}, "sites": [["Sr", "4g", 0.2886, 0, 0], ["Sr", "4j", 0, 0.1931, 0.5], ["Ga", "2c", 0.5, 0, 0.5], ["P", "2a", 0, 0, 0]], "relaxed_in": "r²SCAN", "before_relaxation": {"source": "a calculated one from the Open Quantum Materials Database", "space_group": "Imma", "cell": {"a": 9.06, "b": 10.582, "c": 10.527}, "sites": [["Sr", "8h", 0, 0.0361, 0.2417], ["Sr", "8i", 0.2452, 0.25, 0.5558], ["Ga", "4c", 0.25, 0.25, 0.25], ["P", "4e", 0, 0.25, 0.754]]}}, "notes_on_the_results": {"notes": ["The crystal's relaxation began in space group Imma with 12 atoms in the primitive cell, and ended within 0.03 Å of the higher symmetry of space group Cmmm.", "The formation energy is relative to fcc Sr (ferromagnetic in r²SCAN, unlike the real metal; the moments lower that metal by about 8 meV per Sr atom), α-Ga and black P (measured enthalpies usually start from red P or else from white P, which lies higher).", "The magnetic order is undecided, since no order with opposed spins was tried. DFT often gives a metal weak moments that the real one lacks, so this one's may not be real."]}, "run_times": {"relaxation_and_ground_state": ["The learned potential PET-MAD, first guess at the structure, which DFT may not use (12 atoms): 13 s on 4 vCPUs (AMD EPYC).", "r²SCAN single point, 4 runs (12 atoms): from 13 s (72 k-points, light settings) to 36 s (72 k-points, spin-polarised, light settings) on 4 vCPUs (Intel Xeon), summing to 98 s.", "r²SCAN single point (6 atoms, 350 k-points, spin-polarised): 13 s on 16 vCPUs (AMD EPYC).", "r²SCAN relaxation, 4 runs (12 atoms): from 12 s (72 k-points, 6 steps) to 47 s (192 k-points, spin-polarised, 5 steps) on 16 vCPUs (AMD EPYC), summing to 1.8 min.", "r²SCAN single point with band energies (6 atoms, 350 k-points, bands at 156 k-points, spin-polarised): 22 s on 16 vCPUs (AMD EPYC).", "Together these used 46 vCPU-minutes."]}}